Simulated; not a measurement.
{"formula": "C20H14F4I2N4O2", "space_group": "P-1", "property": "band gap", "method": {"name": "HSE06, without phonons or spin–orbit coupling, but for the values that name the coupling", "program": "dft", "known_error": "In our tests on crystals of molecules or rare-gas atoms, HSE06's gap was 2 to 4.6 eV narrower than our G₀W₀'s and 3.8 narrower than one measured band gap, though 0.3 above one edge of absorption."}, "notes": ["The change that spin–orbit coupling makes to the gap is from HSE06 made self-consistent with it.", "Coordinates of k are in the reciprocal axes of the conventional cell."], "values": {"band_gap_eV": 4.24, "gap_type": "indirect", "valence_top_at": "zone-boundary point k = (0.5, 0, 0.5)", "conduction_bottom_at": "zone-boundary point k = (0, 0, 0.5)", "least_direct_gap_eV": 4.47, "least_direct_gap_at": "zone-boundary point k = (0, 0, 0.5)", "band_gap_with_spin_orbit_eV": 4.18, "least_direct_gap_with_spin_orbit_eV": 4.39}, "structure": {"cell": {"a": 4.989, "b": 9.965, "c": 10.913, "alpha": 78.78, "beta": 79.46, "gamma": 84.09}, "sites": [["C", "2i", 0.0563, 0.4988, 0.43], ["C", "2i", 0.0666, 0.5283, 0.7683], ["C", "2i", 0.0776, 0.3896, 0.8527], ["C", "2i", 0.0902, 0.1478, 0.0207], ["C", "2i", 0.0866, 0.9421, 0.3941], ["C", "2i", 0.1233, 0.1121, 0.5138], ["C", "2i", 0.1241, 0.6424, 0.0422], ["C", "2i", 0.2132, 0.0556, 0.4056], ["C", "2i", 0.2938, 0.2917, 0.8322], ["C", "2i", 0.2996, 0.1692, 0.9175], ["H", "2i", 0.0881, 0.0536, 0.09], ["H", "2i", 0.136, 0.4196, 0.2122], ["H", "2i", 0.2142, 0.5914, 0.7882], ["H", "2i", 0.2982, 0.5696, 0.0237], ["H", "2i", 0.3298, 0.5271, 0.5911], ["H", "2i", 0.4553, 0.3125, 0.7512], ["H", "2i", 0.4646, 0.0911, 0.9045], ["O", "2i", 0.2984, 0.5154, 0.385], ["N", "2i", 0.1187, 0.7599, 0.9592], ["N", "2i", 0.1312, 0.5238, 0.6344], ["I", "2i", 0.49, 0.8554, 0.7425], ["F", "2i", 0.1594, 0.8841, 0.2908], ["F", "2i", 0.2412, 0.2194, 0.5326]], "relaxed_in": "r²SCAN+rVV10", "starting_structure": "a measured one from the Crystallography Open Database"}, "ground_state": {"method": "r²SCAN+rVV10", "program": "dft", "energy_above_hull_meV_per_atom": 325, "band_gap_eV": 3.39, "band_gap_with_spin_orbit_eV": 3.34, "magnetic_order": "none"}, "run_times": {"this_property": ["HSE06 single point with band energies, 2 runs (46 atoms): 30 s (8 k-points, bands at 2 k-points) and 31 s (12 k-points, bands at 5 k-points) on 16 vCPUs (Intel Xeon).", "HSE06+SOC single point with band energies (46 atoms, 8 k-points, bands at 2 k-points): 3.3 min on 32 vCPUs (Intel Xeon).", "Together these used 2.0 vCPU-hours."]}}